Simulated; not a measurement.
{"formula": "TiSe3", "space_group": "P2_1/m", "property": "vacancy", "of": {"defect": "Ti vacancy", "ends_as": "Se on Ti's site beside a vacancy of Se", "charge": 0}, "method": {"name": "r²SCAN+rVV10 supercell, relaxed in a fixed cell", "program": "dft", "known_error": "In 25 pure metals the vacancy's energy was 0.3 eV from the measured one on average and up to 1.1 eV off, and five vacancies other than O's in compounds with a gap were 0.2 to 1.1 eV too low; no alloy or metallic compound was checked, and of magnetic compounds only two oxides, whose O vacancies were 0.3 and 0.9 eV too high."}, "notes": ["It is in a supercell of 64 atoms that repeats every 11.7 Å.", "In the compound the chemical potential of Ti is at most its element's, and wherever it is lower, the vacancy costs less by as much.", "Only the neutral defect was calculated, though in a crystal with a gap a charged one may cost less."], "caution": "Some of these results are doubtful; see the notes after them.", "structure": {"cell": {"a": 5.328, "b": 3.551, "c": 9.28, "beta": 97.81}, "sites": [["Ti", "2e", 0.2144, 0.25, 0.3443], ["Se", "2e", 0.0465, 0.25, 0.8203], ["Se", "2e", 0.6132, 0.25, 0.8277], ["Se", "2e", 0.7371, 0.25, 0.4504]], "relaxed_in": "r²SCAN+rVV10", "starting_structure": "a calculated one from the Alexandria database"}, "values": {"formation_energy_with_its_atom_put_in_its_element_eV": 5.18, "element_as": "ω-Ti (space group P6/mmm, lower in r²SCAN+rVV10 than its usual form)", "change_of_net_moment_muB": 0.0}, "ground_state": {"method": "r²SCAN+rVV10", "program": "dft", "energy_above_hull_meV_per_atom": 11, "magnetic_order": "none"}, "notes_on_the_results": {"notes": ["With no atom moved, it would take 6.06 eV in a run without spin, and perhaps far less with spin.", "Relaxing moves the nearest atoms: 8 Se by between 2.24 Å inwards and 0.44 Å outwards. That counts only the distance from the site, and the whole move is up to 2.83 Å. One Se atom moves into the empty site and leaves its own, so the defect is an antisite beside a vacancy of Se. The distances that shorten by 0.4 Å or more, to under 3.6 Å, are 1 Se–Se from 3.65 to 2.55 Å, 1 Se–Se from 4.92 to 2.58 Å, 1 Se–Se from 4.24 to 2.64 Å and 1 Se–Se from 5.09 to 2.70 Å.", "The crystal's gap in r²SCAN+rVV10 is 0.18 eV, and the vacancy leaves no level deep in it, and no free electrons or holes.", "A learned potential (PET-OMat) gave DFT its first guess. It also pushed the atoms around this vacancy to look for other minima, and the lowest that it reached in that way led DFT to a higher form. Ten further starting structures for DFT had a new bond or two between the vacancy's anions, or one anion moved into the empty site. One of the second kind gave the lowest form. Also relaxed: the same site from a starting structure with an anion in the empty site, 0.02 eV higher (its largest move is Se's 2.80 Å and its shortest new contact is Se–Se at 2.55 Å); the same site from a pushed guess, 0.33 eV higher (its largest move is Se's 1.55 Å and its shortest new contact is Se–Se at 2.43 Å); the same site from its first guess, 0.64 eV higher (its largest move is Se's 0.34 Å and its shortest new contact is Se–Se at 3.15 Å); the same site from a starting structure with bonded anions, 0.71 eV higher; the same site from a starting structure with bonded anions, 0.89 eV higher; the same site from a starting structure with an anion in the empty site, 1.05 eV higher; the same site from a starting structure with an anion in the empty site, 1.07 eV higher.", "The remaining notes are on the crystal's structure and ground state.", "In r²SCAN+rVV10, a gap as narrow as this crystal's is often half the real one, or less."]}, "run_times": {"this_property": ["The learned potential PET-OMat, relaxations of a supercell with a vacancy (63 atoms, 1 defect position): 68 s on 16 vCPUs (AMD EPYC).", "r²SCAN+rVV10 relaxation in a fixed cell, 10 runs (2×2×2 k-mesh): from 48 s (63 atoms, 6 steps) to 1.7 min (63 atoms, 12 steps) on 16 vCPUs (AMD EPYC), summing to 13 min.", "r²SCAN+rVV10 relaxation in a fixed cell (63 atoms, 2×2×2 k-mesh, 6 steps): 3.3 min on 4 vCPUs (Intel Xeon 6975P-C).", "r²SCAN+rVV10 relaxation in a fixed cell, 7 runs (63 atoms, 2×2×2 k-mesh): from 6 s (9 steps) to 10 s (spin-polarised, 6 steps) on one H100 GPU, summing to 53 s.", "r²SCAN+rVV10 single point, 7 runs (63 atoms): from 50 s to 90 s (both of those: 2×2×2 k-mesh, spin-polarised) on 16 vCPUs (AMD EPYC), summing to 8.4 min.", "r²SCAN+rVV10 single point, 21 runs: from 13 s (8 atoms, 64 k-points) to 13 min (63 atoms, 2×2×2 k-mesh, spin-polarised) on 4 vCPUs, summing to 2.0 h.", "r²SCAN+rVV10 single point, 3 runs (63 atoms): from 5 s (2×2×2 k-mesh, spin-polarised) to 5 s (32 k-points) on one H100 GPU, summing to 15 s.", "r²SCAN+rVV10 single point (8 atoms, 256 k-points): 13 s on 4 vCPUs (Intel Xeon 6975P-C).", "Together these used 14 vCPU-hours and 68 s of an H100.", "Its runs, timed or not, include those on the perfect crystal, but not any shared ones behind its element's energy."]}}